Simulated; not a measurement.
{"formula": "SrSnO3", "space_group": "I4/mcm", "property": "point defect", "of": {"defect": "Sn on Sr's site"}, "method": {"name": "DD-RSH-CAM supercell at one k-point, with the atoms held where r²SCAN left them after a search in PBEsol, and corrected for its size", "program": "VASP 6.6.1, with our DFT code for the band gap and the permittivities, and pydefect 0.10.1 for the correction", "known_error": "This sort of defect wasn't checked systematically, but donors' levels deeper than 0.1 eV were 0.4 eV from measured ones on average, and anion vacancies' 0.2 eV."}, "notes": ["Charges from +2 to 0 were calculated, in a supercell of 60 atoms whose images lie 9.9 Å apart. There, at one mean-value k-point, away from Γ, VASP relaxed nine defect structures with PBEsol, and then, with r²SCAN, the best at each charge that the defect held. A relaxation stops, often at its first step in the second functional, once it is predicted to gain under 4 meV more in the first or 8 meV in the second, and that gain is counted. One that runs out of steps may have up to 50 meV left. The size correction (after Kumagai and Oba) uses a static permittivity of 15.2 to 18.8 by axis.", "VASP then ran DD-RSH-CAM on three of the defect's structures and on the perfect cell, with the atoms held. Those are the states that were stable in r²SCAN or might become so, and the hybrid hasn't tested any other charge. The valence-band top is the perfect cell's highest level, moved by r²SCAN's step from its k-point to the true top, and the gap of 4.8 eV is DD-RSH-CAM's by our DFT code. These values leave out spin–orbit coupling, which hardly changes the ground state's gap. DD-RSH-CAM's share of exact exchange falls from 100% at short range to 25% at long range, which is the inverse of the crystal's electronic permittivity, and is half way between at 0.3 Å.", "In our tests on nine oxides of Zn, Cd or main-group metals, DD-RSH-CAM's gap was always wider than the measured one, by 0.7 eV on average. So this gap may be too wide, and levels may lie nearer one edge or both than is given.", "The remaining notes are on the crystal's structure and ground state.", "A real form can lie above another if it is made at high pressure or temperature. DFT can also misrank two forms, as r²SCAN puts rutile above anatase, and hcp Co above bcc.", "The gap in r²SCAN is typically 20 to 30% too narrow, by our tests."], "caution": "Some of these results are doubtful; see the notes after them.", "structure": {"cell": {"a": 5.675, "c": 8.225}, "sites": [["Sr", "4b", 0, 0.5, 0.25], ["Sn", "4c", 0, 0, 0], ["O", "4a", 0, 0, 0.25], ["O", "8h", 0.1979, 0.6979, 0]], "relaxed_in": "r²SCAN", "starting_structure": "a calculated one from the Materials Project"}, "values": {"host_band_gap_eV": 4.81, "stable_charges": [2, 0], "further_charges_may_be_stable": true, "transition_levels": [{"charges": "+2/0", "above_valence_band_eV": 3.07, "below_conduction_band_eV": 1.75}]}, "ground_state": {"method": "r²SCAN", "program": "our DFT code", "energy_above_hull_meV_per_atom": 7, "magnetic_order": "none"}, "notes_on_the_results": {"notes": ["As the Fermi level rises through the gap, the defect's charge goes from +2 to 0. (+2/0) lies 3.07 eV above the valence-band top and 1.75 eV below the conduction-band bottom. It takes more than one electron at once (negative U), and there the charge +1 lies 0.25 eV higher. No negative state was found to be stable in the gap.", "Counting from the valence-band top, the study from r²SCAN's energies, in HSE06's gap of 3.5 eV, has (+2/0) at 2.22 eV. That puts (+2/0) 1.26 eV below HSE06's conduction-band bottom.", "At a charge of +2, it has 5 O at 2.11 to 2.17 Å, where Sr had 8 O at 2.60 to 2.84 Å (of which 3 O are now 2.87 to 3.34 Å away), and lies 0.3 Å off the site. At a charge of 0, it has 5 O at 2.43 to 2.78 Å, where Sr had 8 O at 2.60 to 2.84 Å (of which 3 O are now 2.97 to 3.22 Å away).", "No run was made at a negative charge, since the search stops where PBEsol shows no level of the defect's own for more electrons, so such a state isn't ruled out.", "Places off the site weren't searched at a charge of +2, and so small an ion may lie lower at one. Only the nearest neighbours are listed, so longer bonds may be left out.", "The remaining notes are on the crystal's structure and ground state.", "The crystal lies 7 meV per atom above another structure of this formula, a measured one (COD 9014162) in space group Pnma."]}, "run_times": {"this_property": ["Our DFT code, r²SCAN DFPT permittivity and Born charges with their ground state (10 atoms, 5×5×5 k-mesh, further k-points of its own for the field's response): 8 s on 16 vCPUs (AMD EPYC).", "Our DFT code, RPA@r²SCAN dielectric matrix at one q-point with its ground state (10 atoms, 4 k-points, 1,189 empty bands, 150 eV screening cutoff): 12 s on 16 vCPUs (AMD EPYC).", "Our DFT code, DD-RSH-CAM single point (10 atoms, 75 k-points): 19 s on 16 vCPUs (AMD EPYC).", "Our DFT code, DD-RSH-CAM's screened stand-in single point with band energies (10 atoms, 75 k-points, bands at 3 k-points): 32 s on 16 vCPUs (AMD EPYC).", "Our DFT code, HSE06 single point with band energies (10 atoms, 75 k-points, bands at 3 k-points): 27 s on 16 vCPUs (AMD EPYC).", "Our DFT code, r²SCAN single point with band energies (10 atoms, 5×5×5 k-mesh, bands at 4 k-points): 6 s on 4 vCPUs (AMD EPYC).", "Our DFT code, r²SCAN DFPT Γ-point phonons, permittivity and Born charges with their ground state (10 atoms, 5×5×5 k-mesh, further k-points of its own for the field's response): 19 s on 16 vCPUs (AMD EPYC).", "pydefect, finite-size charge corrections, 8 runs: 2 to 3 s each on 4 vCPUs, summing to 21 s.", "Its runs, timed or not, include those on the perfect crystal, and the semilocal search for the defect's structures."]}}